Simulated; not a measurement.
{"material": "amorphous As₁₂Se₈₈", "family": "selector and phase-change alloys", "design": {"base": "Se", "second": "As", "second_percent": 12, "third": null, "third_percent": 0, "fourth": null, "fourth_percent": 0}, "nominal_atomic_percent": {"As": 12.0, "Se": 88.0}, "method": "One cell of this glass, which learned potentials quenched from the melt and DFT then relaxed. One cell's values scatter about the glass's. The melts were cooled under a load, which was chosen to bring six trial glasses near their measured densities. So fast a quench leaves more disorder than a real glass has, and the composition may really crystallise or unmix. VASP then calculated the cells in r²SCAN+rVV10 at one k-point, without spin. A learned potential proposes how the ions follow a strain or a field, and directions in which it slides are pinned. That can leave one cell's modulus a fifth too high. The moduli are Voigt's averages, an upper bound. Neighbours are counted within 0.4 Å of the sum of their covalent radii but not across four-membered rings, and their means are over the atoms. The mean bond length averages each kind of bond's median. The formation energy is from the elements' crystals and molecules, with no correction. The electrons' responses are plain r²SCAN's. The spectrum is of independent electrons on a finer mesh, with the empty bands raised by HSE06's shift. Tauc's line is fitted where α is 100,000 to 400,000 per cm. The index is at 1550 nm, from that spectrum alone. The index leaves out the defects' absorption, below the Tauc gap or under 0.25 eV in r²SCAN. A nearly gapless cell's index can be a fifth from the others'.", "check_against_measurements": {"summary": "Against measurements on chalcogenide films and glasses, this method's mean error, and its root-mean-square error in a change, were: density 3% low and 4% (32 cases, and 1 with no value); Young's modulus 14% low and 20% (32 cases); index 7% high and 11% (18 cases); dielectric constant κ 4% high and 24% (8 cases, and 2 with no value); Tauc gap 22% low and 29% (27 cases). Over amorphous materials of all sorts, they were 1% high and 2% for 50 bond lengths, and 1% high and 13% for 53 coordination numbers. Between like materials the Tauc gap did no better than predicting no change. There were too few cases to judge dielectric constant κ. No formation energy or thermal conductivity was compared.", "properties": {"density": {"bar": "met", "least_change_taken_as_resolved": "10%"}, "Young's modulus": {"bar": "missed, with an error in a change of 20%, against a bar of 13% and 44% for predicting no change", "least_change_taken_as_resolved": "22%"}, "refractive index": {"bar": "missed, with an error in a change of 11%, against a bar of 3.5% and 22% for predicting no change", "least_change_taken_as_resolved": "13%"}, "mean bond length": {"bar": "missed, with an error in a change of 2.7% among films, against a bar of 2% and 22% for predicting no change", "least_change_taken_as_resolved": "4%"}, "mean coordination number": {"bar": "missed, with an error in a change of 13% (15% among films), against a bar of 10% and 69% for predicting no change", "least_change_taken_as_resolved": "17%"}}, "failed": {"Tauc gap, between like materials": "an error in a change of 29%, against a bar of 9% and 24% for predicting no change"}}, "atoms_in_the_cell": {"As": 12, "Se": 88}, "density_g_per_cm3": 4.344, "youngs_modulus_gpa": 13.259, "mean_coordination": 2.1, "mean_bond_length_angstrom": 2.382, "formation_energy_ev_per_atom": 0.059, "refractive_index": 2.754, "tauc_gap_ev": 1.299, "bulk_modulus_gpa": 13.016, "shear_modulus_gpa": 4.984, "hse06_gap_between_levels_at_gamma_ev": 0.269, "failures": ["It gave no response to a field. Its gap in r²SCAN is under 0.25 eV, which is too narrow for a finite field."], "structure_from_the_learned_potential": {"cubic_cell_side_angstrom": 14.491, "positions_angstrom": {"As": [[0.848, 12.226, 1.682], [5.381, 12.072, 2.866], [6.971, 7.403, 0.76], [5.552, 8.598, 7.86], [0.618, 2.645, 10.445], [0.389, 5.783, 12.542], [8.269, 0.688, 0.335], [12.119, 1.152, 10.183], [7.312, 0.286, 6.007], [3.358, 10.628, 5.131], [10.24, 7.797, 1.296], [6.252, 0.614, 11.216]], "Se": [[0.312, 6.694, 8.612], [11.057, 9.278, 4.298], [8.301, 8.062, 2.69], [9.401, 10.913, 4.185], [8.88, 5.361, 9.264], [1.739, 12.442, 5.074], [7.222, 1.672, 2.438], [10.983, 4.725, 6.367], [13.191, 3.066, 9.09], [0.976, 9.942, 10.428], [13.698, 6.251, 0.237], [7.819, 8.809, 8.696], [0.001, 14.28, 2.592], [11.791, 13.677, 4.138], [0.199, 9.195, 4.134], [6.337, 3.878, 14.329], [3.672, 11.11, 8.331], [10.925, 1.144, 3.111], [12.342, 10.364, 8.357], [10.498, 11.078, 12.963], [8.979, 1.729, 8.616], [0.971, 3.269, 1.908], [3.271, 5.432, 2.854], [7.641, 14.211, 3.677], [14.225, 11.964, 14.062], [1.686, 7.655, 5.193], [6.163, 6.003, 5.171], [10.86, 9.488, 9.984], [5.615, 1.94, 5.771], [3.401, 3.348, 1.836], [14.38, 11.027, 5.542], [1.413, 2.676, 5.148], [0.153, 1.405, 0.857], [10.623, 5.459, 1.969], [5.479, 10.342, 13.559], [4.34, 6.534, 10.541], [3.833, 10.21, 2.777], [1.399, 8.913, 0.748], [6.981, 5.155, 1.673], [9.937, 8.243, 6.168], [10.427, 11.093, 0.775], [3.09, 1.697, 13.092], [8.234, 12.432, 9.895], [13.656, 2.158, 5.275], [2.398, 2.316, 7.311], [5.11, 0.479, 13.395], [6.988, 12.136, 13.809], [12.106, 5.956, 10.688], [13.854, 9.616, 14.332], [6.467, 9.441, 11.561], [4.488, 1.705, 9.939], [9.319, 0.114, 12.228], [3.897, 13.947, 2.438], [3.836, 0.601, 6.685], [11.797, 4.815, 0.085], [12.042, 8.171, 11.537], [14.483, 3.423, 12.677], [0.442, 6.052, 6.327], [12.392, 4.075, 4.626], [6.288, 7.149, 11.835], [9.149, 1.82, 6.272], [5.239, 6.284, 8.374], [8.898, 7.456, 13.813], [5.919, 8.321, 5.484], [2.285, 12.913, 8.82], [11.208, 13.252, 12.383], [11.536, 6.913, 7.133], [8.052, 11.095, 8.011], [2.803, 13.09, 11.129], [13.304, 12.333, 9.129], [2.846, 8.086, 13.559], [2.101, 9.281, 8.41], [8.114, 11.761, 1.298], [14.161, 0.377, 11.166], [2.567, 5.753, 13.638], [3.969, 5.175, 5.09], [10.674, 0.699, 0.855], [8.311, 2.802, 13.62], [7.538, 3.479, 9.235], [5.317, 12.032, 5.28], [10.226, 12.64, 5.556], [11.925, 14.095, 8.294], [3.959, 3.291, 11.594], [2.729, 10.74, 11.689], [1.708, 5.191, 9.717], [2.823, 13.042, 0.574], [5.899, 12.853, 10.442], [10.098, 4.971, 11.287]]}}, "structure_relaxed_by_dft": {"cubic_cell_side_angstrom": 14.423, "positions_angstrom": {"As": [[0.864, 12.198, 1.679], [5.379, 12.059, 2.929], [6.881, 7.328, 0.852], [5.468, 8.541, 7.826], [0.635, 2.865, 10.329], [0.387, 5.878, 12.533], [8.212, 0.685, 0.286], [12.258, 1.001, 9.866], [7.366, 0.226, 5.973], [3.322, 10.619, 5.213], [10.151, 7.807, 1.374], [6.233, 0.653, 11.144]], "Se": [[0.179, 6.554, 8.452], [10.983, 9.256, 4.254], [8.215, 8.009, 2.779], [9.27, 10.845, 4.249], [8.895, 5.346, 9.193], [1.627, 12.385, 5.123], [7.159, 1.627, 2.392], [10.967, 4.681, 6.367], [13.098, 3.101, 8.974], [0.913, 9.466, 10.519], [13.565, 6.263, 0.217], [7.758, 8.698, 8.63], [0.009, 14.263, 2.56], [11.719, 13.576, 4.064], [0.114, 9.141, 4.052], [6.317, 3.852, 14.249], [3.498, 11.085, 8.481], [10.873, 1.13, 3.035], [12.269, 10.199, 8.287], [10.467, 11.029, 12.939], [8.92, 1.706, 8.599], [1.027, 3.284, 1.828], [3.325, 5.432, 2.783], [7.59, 14.08, 3.61], [14.235, 12.015, 13.931], [1.653, 7.689, 5.137], [6.106, 5.887, 5.23], [10.749, 9.495, 9.934], [5.685, 1.913, 5.912], [3.476, 3.34, 1.782], [14.168, 10.973, 5.453], [1.431, 2.657, 5.035], [0.132, 1.433, 0.811], [10.639, 5.442, 2.012], [5.552, 10.362, 13.48], [4.317, 6.638, 10.567], [3.742, 10.222, 2.875], [1.377, 8.886, 0.778], [7.006, 5.065, 1.703], [9.929, 8.203, 6.168], [10.508, 11.148, 0.798], [3.021, 1.59, 12.973], [8.098, 12.237, 9.902], [13.6, 2.099, 5.216], [2.386, 2.303, 7.208], [5.106, 0.551, 13.326], [7.023, 12.147, 13.839], [12.03, 5.982, 10.698], [13.873, 9.655, 14.098], [6.517, 9.455, 11.474], [4.505, 1.797, 9.862], [9.355, 0.17, 12.021], [3.971, 13.966, 2.33], [3.795, 0.57, 6.558], [11.705, 4.755, 0.083], [11.9, 8.202, 11.521], [14.328, 3.521, 12.544], [0.436, 5.989, 6.16], [12.334, 3.983, 4.574], [6.291, 7.142, 11.768], [9.175, 1.803, 6.263], [5.106, 6.243, 8.371], [8.799, 7.44, 13.818], [5.865, 8.21, 5.45], [2.28, 13.019, 8.931], [11.199, 13.199, 12.137], [11.533, 6.875, 7.115], [7.993, 10.977, 7.953], [2.136, 12.802, 11.35], [13.475, 12.035, 9.154], [2.976, 8.032, 13.679], [1.911, 9.344, 8.285], [8.161, 11.592, 1.357], [13.978, 0.483, 11.367], [2.536, 5.726, 13.695], [3.898, 5.116, 5.059], [10.619, 0.629, 0.781], [8.316, 2.819, 13.524], [7.5, 3.505, 9.166], [5.237, 12.11, 5.356], [10.189, 12.589, 5.56], [12.766, 13.911, 7.949], [3.849, 3.295, 11.555], [2.647, 10.539, 11.654], [1.665, 5.098, 9.541], [2.849, 12.983, 0.546], [5.818, 12.843, 10.312], [10.013, 5.002, 11.286]]}}, "run_times": ["melt and quench on a learned NEP in LAMMPS, and an anneal on PET-MAD-S 1.6, 6 runs (100 atoms): 654 to 970 s each on 4 vCPUs (AMD EPYC, Intel Xeon).", "r²SCAN+rVV10 relaxation in VASP, 6 runs (100 atoms): 592 to 973 s each on 16 vCPUs (Intel Xeon).", "r²SCAN response to a field in VASP, with no result, 2 runs: 60 to 95 s each on 16 vCPUs (AMD EPYC).", "r²SCAN+rVV10 elastic constants in VASP, 6 runs (100 atoms): 674 to 1,179 s each on 16 vCPUs (AMD EPYC, Intel Xeon).", "HSE06 levels in VASP, 4 runs (100 atoms): 171 to 1,158 s each on 16 vCPUs (AMD EPYC, Intel Xeon).", "r²SCAN optical spectrum in VASP, 4 runs (100 atoms): 440 to 683 s each on 16 vCPUs (Intel Xeon).", "r²SCAN response to a field in VASP, 2 runs (100 atoms): 1,107 to 1,236 s each on 16 vCPUs (Intel Xeon).", "r²SCAN+rVV10 force constants in VASP, 2 runs (100 atoms): 375 to 419 s each on 16 vCPUs (Intel Xeon)."]}